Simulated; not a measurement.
{"step": "H2* → 2 H*", "face": "Ni₂Al₃(10-11)", "about": "Part of a network of reactions for the thermal atomic layer deposition of Ni2Al3 on itself. The slab was cut from the crystal at rev-vdW-DF2's lattice (a = 4.023, c = 4.895 Å), and is 8.5 Å thick, with its lowest 56% of atoms held and Al outermost. In rev-vdW-DF2 it had the lowest surface energy of 27 endings of 9 low-index faces that aren't polar, each in its smallest cell, at chemical potentials midway between those of the film's equilibria with its two neighbouring solids. In rev-vdW-DF2's tests of this slab with Cl, CO and an adatom, a finer k-mesh than the energies' moved an energy of adsorption by up to 0.01 eV (0.9%), a wider cell (where the site was the same) by 0.01 eV (0.9%), and more held layers by 0.04 eV (2.9%), where the percentages are of those energies' mean size.", "method": "Plane-wave PAW DFT in our DFT code. rev-vdW-DF2 made the structures and vibrations, from starts that learned potentials proposed, and r²SCAN+rVV10, optB88-vdW and RPBE are single points on those structures. optB88-vdW is close kin to rev-vdW-DF2, so their agreement shows little, and RPBE has no dispersion, so it binds large fragments too weakly. A star marks what is adsorbed. Each fragment is alone in its cell on a clean face, where a film that grows is crowded and rough. Energies are electronic, with no zero-point energy unless they say so. The slab is Al60Ni30, with its lowest 50 atoms held, in a cell of 1.21 nm² by 25 Å, with a dipole correction. Its k-mesh is 2×2 shifted for structures and 3×3 for energies, which are extrapolated from a Gaussian smearing of 0.2 eV. Each energy had a search for lower electronic states. rev-vdW-DF2's also tested for a magnet, and the other methods have spin only where it found one. Wavenumbers are with the slab held still, so by the reduced mass the stretch of a bond to one of its atoms is too low, by up to about half where that atom is much the lighter. Reactants and products are each at their lowest found, and apart, from runs that aren't among those timed here. For a metal complex that any cycle doses, a whole silane, H2, O2, O3 and N2O, that is only among the forms in which it lands from the gas. Free molecules and solids were relaxed in rev-vdW-DF2 too, in cells and meshes of their own, and each method has one cutoff for them and the slab. Atoms count as bonded within 1.22 times the sum of their covalent radii plus 0.1 Å, and hollows of different stacking aren't told apart.", "search": "The learned potential PET-MAD began 18 scans and 40 guesses with the bonds half made, and refined the lowest, which it also tried at 24 other places. Another learned potential climbed from 32 copies of the lowest tops. DFT tried 2 of the lowest paths, and a lower one may exist. Moves between sites and conformers are taken to be faster than the step. One calculator jumped between all these structures, which is the likely cause of any warning on its trajectory's energy.", "known_errors": ["Against 15 barriers of small molecules on Ru, Rh, Ir and NiAl, derived from measurements (three are those of functionals that match molecular beams, one of them RPBE), the mean absolute error was 0.41 eV (46% of the mean size) in rev-vdW-DF2, 0.50 (55%) in r²SCAN+rVV10, 0.35 (39%) in optB88-vdW and 0.16 (18%) in RPBE. On average rev-vdW-DF2 put the 7 from the gas 0.56 eV (77%) too low, the 5 splittings on the surface 0.29 eV (31%) too low and the 3 recombinations 0.28 eV (22%) too high. In rev-vdW-DF2, 29 differences between them of over 0.2 eV (0.87 on average) were 58% off, and 86% had the right sign. So rev-vdW-DF2 missed our pass mark (0.2 eV and 25%, with differences under 50% off and 85% right in sign). RPBE met it. Trends between faces are barely tested. No measured case had a halogen, a precursor or a large ligand, or was on Mo or a silicide.", "A random 162 steps were searched again on PET-MAD alone, about three times as hard and from another seed. In rev-vdW-DF2 its top was over 0.1 eV lower (about 14% of a typical barrier) in 24, and that much higher in 11. Only 10 of the lower ones were converged saddles that lead to the products, and those were at most 0.5 eV lower.", "As a test of the program alone, VASP made r²SCAN+rVV10 single points on the same structures for 1099 steps of smaller fragments without spin. Its barriers differed from our DFT code's by a mean 0.004 eV (0.6% of their mean size), and by at most 0.03."], "outcome": "The top is a saddle that was converged on DFT's forces, with a negative curvature along its mode. DFT relaxations from its two sides gave the structures before and after it. Those could stop at 0.05 eV/Å, so either may be a shelf and no true minimum.", "top_above_the_reactants_eV": {"rev-vdW-DF2": 0.24, "r²SCAN+rVV10": 0.27, "optB88-vdW": 0.26, "RPBE": 0.32, "range": "0.08 eV, 29% of their mean size (0.03 eV without RPBE)"}, "top_above_the_free_molecule_eV": {"rev-vdW-DF2": 0.19, "r²SCAN+rVV10": 0.22, "optB88-vdW": 0.2, "RPBE": 0.33, "range": "0.14 eV, 60% of their mean size (0.03 eV without RPBE)", "signs": "agree"}, "reaction_energy_eV": {"rev-vdW-DF2": -0.8, "r²SCAN+rVV10": -0.92, "optB88-vdW": -0.87, "RPBE": -0.73, "range": "0.19 eV, 23% of their mean size (0.12 eV without RPBE)", "signs": "agree"}, "rates": {"about": "By transition-state theory, at kT/h over the highest in free energy of the top and the two sides, with no tunnelling, diffusion or count of equivalent paths. Where two fragments meet, a constant is per site, and is to be multiplied by both coverages. The adsorbate's atoms vibrate harmonically on a rigid slab, with imaginary modes and those under 50 cm⁻¹ raised to that, which understates the entropy of what is loosely bound.", "°C": [200, 300, 400], "forward": {"rev-vdW-DF2_zero_point_change_to_the_top_eV": -0.04, "rev-vdW-DF2_prefactor_over_the_top_at_300_°C_per_s": "1.7e+10", "log10_rate_constant_per_s": {"rev-vdW-DF2": [8.2, 8.4, 8.6], "r²SCAN+rVV10": [7.9, 8.2, 8.4], "optB88-vdW": [8.0, 8.3, 8.4], "RPBE": [7.3, 7.7, 8.0], "range": [0.9, 0.7, 0.6], "range_without_RPBE": [0.3, 0.2, 0.2]}}, "backward": {"rev-vdW-DF2_zero_point_change_to_the_top_eV": -0.06, "rev-vdW-DF2_prefactor_over_the_top_at_300_°C_per_s": "8.2e+12", "log10_rate_constant_per_s": {"rev-vdW-DF2": [2.4, 4.2, 5.6], "r²SCAN+rVV10": [0.9, 3.0, 4.5], "optB88-vdW": [1.5, 3.5, 4.9], "RPBE": [2.3, 4.2, 5.5], "range": [1.5, 1.2, 1.1], "range_without_RPBE": [1.5, 1.2, 1.1]}}, "from_the_gas": {"about": "Of an ideal gas that is trapped at every collision, and then either leaves or takes this step, on 15 sites a nm².", "collisions_per_site_and_s_at_10_Pa": [57000.0, 52000.0, 48000.0], "log10_chance_per_collision": {"rev-vdW-DF2": [-3.3, -3.0, -2.7], "r²SCAN+rVV10": [-3.6, -3.2, -2.9], "optB88-vdW": [-3.4, -3.0, -2.8], "RPBE": [-4.8, -4.2, -3.8], "range": [1.5, 1.2, 1.1], "range_without_RPBE": [0.3, 0.2, 0.2]}}}, "in_rev-vdW-DF2": {"apart": {"H2*": "no bond to the slab", "H*": "H to 1 Al"}, "along_the_path": {"before": {"eV_against_the_top_on_the_structures_mesh": -0.29, "parting_H1–H2_Å": 0.76, "bonded": "no bond to the slab"}, "top": {"eV_against_the_top_on_the_structures_mesh": 0.0, "parting_H1–H2_Å": 0.92, "bonded": "H to 1 Al (×2)"}, "after": {"eV_against_the_top_on_the_structures_mesh": -0.91, "parting_H1–H2_Å": 2.88, "bonded": "H to 1 Al (×2)"}}, "at_the_top": {"bonds_to_the_slab_Å": {"H1–Al(s)": [1.9], "H2–Al(s)": [1.97]}, "own_bonds_Å": {"H1–H2": 0.92}, "bader_charge_e": -0.53, "bader_charges_e": {"H1": -0.3, "H2": -0.23}, "work_function_eV": {"clean": 3.87, "with_it": 4.02}, "largest_move_of_a_slab_atom_Å": 0.29, "wavenumbers_cm-1": "242i 337 368 731 1101 1664", "structure_Å": "H1 0.00 0.00 1.81; H2 0.90 0.20 1.75; Al(s) -0.87 -0.37 0.16; Al(s) 2.03 0.43 0.16"}}, "run_times": ["a search for a fragment's poses with the learned potential PET-MAD (92 atoms): 219 s on 16 vCPUs (Intel Xeon).", "a search for a step's saddles with the learned potential PET-MAD (92 atoms): 1,061 s on 16 vCPUs (Intel Xeon).", "rev-vdW-DF2 search for a saddle and its ends in our DFT code, with the learned potential PET-MAD choosing the steps (92 atoms): 442 s on 16 vCPUs (AMD EPYC).", "rev-vdW-DF2 relaxation of a slab in our DFT code (90 atoms): 31 s on 16 vCPUs (AMD EPYC).", "rev-vdW-DF2 single point on a slab in our DFT code, with a search for lower electronic states, 3 runs (90 to 92 atoms): 43 to 650 s each on 16 vCPUs (Intel Xeon).", "r²SCAN+rVV10 single point on a slab in our DFT code, with a search for lower electronic states, 2 runs (90 to 92 atoms): 105 to 135 s each on 16 vCPUs (AMD EPYC).", "optB88-vdW single point on a slab in our DFT code, with a search for lower electronic states, 2 runs (90 to 92 atoms): 32 to 39 s each on 16 vCPUs (AMD EPYC).", "RPBE single point on a slab in our DFT code, with a search for lower electronic states, 2 runs (90 to 92 atoms): 42 s each on 16 vCPUs (AMD EPYC, Intel Xeon).", "searches for saddles and their ends with a learned potential, and not DFT (92 atoms): 16 s on one shared H100.", "rev-vdW-DF2 force constants of an adsorbate by finite differences in our DFT code (92 atoms): 325 s on 16 vCPUs (Intel Xeon)."]}